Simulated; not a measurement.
{"formula": "CsK2AuO", "space_group": "P4/mmm", "property": "refractive index and optical absorption", "method": {"name": "r²SCAN+rVV10 by independent particles, moved to HSE06's gap, without excitons, local fields, phonons or spin–orbit coupling", "program": "dft", "known_error": "In our tests on 54 crystals with direct gaps over 1.2 eV, it missed the refractive index measured below the gap by 3% on average, while Abbe numbers were about a quarter too high, and absorption near the edge was often only half the measured."}, "caution": "Some of these results are doubtful; see the notes after them.", "values": {"refractive_index_at_long_wavelengths": 2.03, "electronic_permittivity": 4.14, "refractive_index_at_589_nm": 2.04, "refractive_index_at_589_nm_by_polarisation": {"across c": 1.99, "along c": 2.15}, "birefringence_at_long_wavelengths": 0.033, "birefringence_at_589_nm": 0.161, "abbe_number": null, "onset_of_direct_absorption_at_1_per_μm_eV": 1.19, "onset_above_band_gap_eV": 0.27, "onset_of_direct_absorption_at_10_per_μm_eV": 3.39, "direct_absorption_at_589_nm_per_μm": 5.7, "efficiency_of_an_ideal_solar_cell_0.5_μm_thick_by_direct_absorption_percent": 22.0}, "structure": {"cell": {"a": 5.204, "c": 5.735}, "sites": [["Cs", "1a", 0, 0, 0], ["K", "2e", 0, 0.5, 0.5], ["Au", "1c", 0.5, 0.5, 0], ["O", "1b", 0, 0, 0.5]], "relaxed_in": "r²SCAN+rVV10", "starting_structure": "a calculated one from the Alexandria database"}, "ground_state": {"method": "r²SCAN+rVV10", "program": "dft", "energy_above_hull_meV_per_atom": 74, "magnetic_order": "none"}, "notes_on_the_results": {"notes": ["Every transition is moved up by 0.80 eV, which makes the least direct gap 1.13 eV, as in HSE06. The band gap in HSE06 is 0.92 eV, and without phonons nothing is absorbed between the two.", "The transition across r²SCAN+rVV10's least direct gap, at X, is weak: its Kane energy 2|p|²/m is 0.06 eV, as a mean over polarisations (0.00 across c and 0.19 along c). The first transition at that point whose mean Kane energy is 1 eV or more lies 2.80 eV higher.", "Some polarisation reaches 1 per μm at 1.13 eV, and at 1.43 eV all of them do, a spread of 0.30 eV. By axis, it is first reached at 1.43 eV across c and 1.13 eV along c.", "Up to 8 eV, the mean ε₂, smoothed by 0.1 eV, has peaks of 1.2 at 1.8 eV, 1.4 at 3.6 eV and 5.5 at 5.9 eV.", "Light of 589 nm lies above the direct gap, so the index there is the real part of a complex one, which we haven't tested and which can change fast with the wavelength. The mean index doesn't rise from 656 nm to 486, where it is 2.07 and 2.02, so it has no Abbe number.", "Sunlight (AM1.5G) offers 52.1 mA/cm² above the band gap of 0.92 eV, of which a film 500 nm thick on a mirror, with no reflection at its front, absorbs 38.4 by direct transitions. With only the radiative loss of a perfect absorber with that gap, a film's efficiency would be 22.0%. That is as uncertain as the absorption near the edge.", "The shift exceeds the gap that it corrects, so the strength of the absorption near the edge is uncertain. If p, d or f levels of Au form a band edge, spin–orbit coupling mixes them, which can brighten a weak or forbidden transition, though not one that parity forbids, and can shrink the spread between polarisations.", "Spin–orbit coupling, which is left out, narrows the least direct gap by 0.06 eV, and may move the onsets by as much.", "The onsets share the error of HSE06's gap. In our tests on 27 semiconductors to which it gave under 1 eV, HSE06 missed the measured gap by 0.2 eV on average.", "The remaining notes are on the crystal's structure and ground state.", "In r²SCAN+rVV10, a gap as narrow as this crystal's is often half the real one, or less.", "Spin–orbit coupling takes the ground state's density of states at the Fermi level from 0.00 to 0.06 per eV per atom."]}, "run_times": {"this_property": ["HSE06 single point with band energies (5 atoms, 5×5×5 k-mesh, bands at 3 k-points): 8 s on 16 vCPUs (AMD EPYC).", "r²SCAN+rVV10 single point with independent-particle optics (5 atoms, 360 k-points, 180-point k-mesh for the optics, 54 bands, k·p interpolation between the k-points): 40 s on 4 vCPUs (Intel Xeon).", "r²SCAN+rVV10 single point with independent-particle optics (5 atoms, 360 k-points, 1 k-point for the optics, 8 empty bands): 20 s on 4 vCPUs (Intel Xeon).", "Together these used 6.1 vCPU-minutes."]}}